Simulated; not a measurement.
{"formula": "Sr4MgFe3O12", "space_group": "Im-3m", "property": "optical response and colour of a metal", "method": {"name": "r²SCAN+U (U = 2.5 eV on Fe)", "program": "dft", "known_error": "In our tests on 21 metals, its reflectance near 633 nm missed the measured one by 4 percentage points in the median, but by 19 to 28 in copper, TiN and AuAl₂, and in an earlier test by 38 in VN."}, "notes": ["The spectrum is that of independent particles, without local fields or spin–orbit coupling. The free electrons' damping isn't calculated, but taken as 0.1 eV. The transitions between bands are smeared by 0.1 eV, and their lifetimes, which would smooth peaks and dips, are left out.", "A reflectance is a flat surface's at normal incidence, and the colour is that of its mirror reflection in daylight. They and ε are means over polarisations. The film is free-standing and has that mean ε, and the sunlight is AM1.5G. The sphere is far smaller than the wavelength, and a value for a range is a mean over photon energy.", "These are the figures of the magnetic order that is given, and can change much with that order. The plasma energy and colour can be far off if the moments are false.", "The lowest plasmon is taken as the first energy at which ε₁ rises through zero with an ε₂ under 2, or under 5 if that zero is sharp.", "The remaining notes are on the crystal's structure and ground state.", "r²SCAN+U can choose the wrong magnetic order, or give one to a crystal that really has none."], "caution": "The crystal's structure or ground state is in some doubt; see the notes after the results.", "values": {"unscreened_plasma_energy_of_free_electrons_eV": 2.79, "lowest_plasmon_eV": null, "interband_onset_eV": null, "reflectance_percent": {"450 nm": 43, "550 nm": 27, "633 nm": 21, "650 nm": 20}, "permittivity_at_633_nm": {"ε1": 5.9, "ε2": 3.0}, "interband_ε2": {"0.5 eV": 15, "0.75 eV": 5.9, "1 eV": 3.3, "1.25 eV": 2.9, "1.5 eV": 2.7, "2 eV": 3.1, "3 eV": 8.2, "5 eV": 1.7}, "colour_CIELAB": {"L*": 59, "a*": -1, "b*": -19, "C*": 19}, "sunlight_absorbed_by_an_opaque_piece_percent": 67, "daylight_through_a_10_nm_film_percent": 57, "absorption_of_a_small_sphere_in_water_um2_per_um3": {"400 to 700 nm": 15, "700 to 1350 nm": 15}, "mean_interband_ε2_from_800_to_2500_nm": 5.1}, "structure": {"cell": {"a": 7.712}, "sites": [["Sr", "8c", 0.25, 0.25, 0.25], ["Mg", "2a", 0, 0, 0], ["Fe", "6b", 0, 0.5, 0.5], ["O", "12d", 0.25, 0, 0.5], ["O", "12e", 0.2645, 0, 0]], "relaxed_in": "r²SCAN+U (U = 2.5 eV on Fe)", "starting_structure": "a calculated one from the Alexandria database"}, "ground_state": {"method": "r²SCAN+U", "program": "dft", "energy_above_hull_meV_per_atom": 25, "magnetic_order": "ferromagnetic"}, "notes_on_the_results": {"notes": ["The mean ε₁ first rises through zero at 1.20 eV, but with an ε₂ of 3.4 that is too damped to count as a plasmon. With such a loss a zero counts only if its width is under a fifth of its energy, and this one's width is 0.54 eV. The mean ε has no plasmon up to 24 eV.", "Up to 8 eV, the mean ε₂ of the transitions between bands has local peaks of 13 at 2.7 eV, 2.3 at 4.8 eV and 2.3 at 6.1 eV. It is already over 1 at 0.3 eV, the lowest energy that is looked at, so no onset is given.", "Between 0.5 and 5 eV, a small sphere of it in water absorbs with its most prominent peak at 3.48 eV, where its cross-section for each volume is 77 μm² per μm³ and ε is −1.5 + 3.8i. The sphere's plasmon needs ε₁ near −3.5 and a small ε₂.", "The remaining notes are on the crystal's structure and ground state.", "The crystal comes out as a metal with its U, which suits insulators: a U favours moments, and an order of charges or orbitals that would open a gap can be missed."]}, "run_times": {"this_property": ["r²SCAN+U single point with independent-particle optics (20 atoms, 8×8×8 k-mesh, 202 bands, k·p interpolation between the k-points, spin-polarised): 71 s on 16 vCPUs (AMD EPYC)."]}}